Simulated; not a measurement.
{"formula": "InPSeS3", "space_group": "P1", "property": "relaxed structure and formation energy", "method": {"name": "r²SCAN+rVV10", "program": "dft", "known_error": "On compounds with a large volume per atom in our tests, it missed measured formation enthalpies by 0.06 eV per atom and volumes by 1.7% on average. Its competing phases and elements may have used one too. Put on one zero, their energies agreed within 0.13 meV per atom in nine of ten, but about one magnetic run in fifty ended in another state."}, "notes": ["A learned potential took the relaxation's first steps, and DFT finished it. No distortion of lower symmetry was looked for, except any that an order of spins or orbitals brings, so the crystal may be unstable against one.", "The hull is built from a list of measured and predicted phases of these elements, in the same method. Most of those were relaxed by a learned potential and then loosely by DFT, which in a few left the potential's cell as it was.", "A label such as S1 counts that element's sites, in the structure's order.", "Our list of phases has no other structure of this formula, so none was compared.", "The gap in r²SCAN+rVV10 is typically 20 to 30% too narrow, by our tests."], "values": {"formation_energy_eV_per_atom": -0.452, "energy_above_hull_meV_per_atom": 26, "cohesive_energy_eV_per_atom": 3.47, "band_gap_eV": 2.42, "gap_is_direct": false, "least_direct_gap_eV": 2.61, "density_g_per_cm3": 3.55, "volume_Å3_per_atom": 25.0, "magnetic_order": "none", "dimensions_of_bonding": 3, "is_polar": true, "nearest_neighbours_Å": {"P–S": 2.05, "P–Se": 2.21, "In–S": 2.5}, "neighbours": {"In": "3 S (1 at 2.50 and 2 at 2.51 Å) and 1 Se at 2.59 Å [InS₃Se tetrahedron, angles 101 to 125°]", "P": "3 S at 2.05 Å and 1 Se at 2.21 Å", "Se": "1 P at 2.21 Å and 1 In at 2.59 Å (P–Se–In 103°)", "S1": "1 P at 2.05 Å and 1 In at 2.51 Å (P–S–In 106°)", "S2": "1 P at 2.05 Å and 1 In at 2.50 Å (P–S–In 105°)", "S3": "1 P at 2.05 Å and 1 In at 2.51 Å (P–S–In 105°)"}, "lowest_mixture_of_other_formulas": [{"formula": "In4(P2S6)3", "space_group": "P2_1/c", "share_of_atoms": 0.778, "formation_energy_eV_per_atom": -0.495, "structure_is_from": "the Materials Project"}, {"formula": "In2Se3", "space_group": "I4_1/amd", "share_of_atoms": 0.139, "formation_energy_eV_per_atom": -0.674, "structure_is_by_analogy": true}, {"formula": "Se", "share_of_atoms": 0.083}], "energy_above_that_mixture_meV_per_atom": 26}, "structure": {"cell": {"a": 5.692, "b": 5.763, "c": 6.046, "alpha": 117.24, "beta": 117.59, "gamma": 90.48}, "sites": [["In", "1a", 0, 0, 0], ["P", "1a", 0.2583, 0.7604, 0.5043], ["Se", "1a", 0.8713, 0.4353, 0.2512], ["S", "1a", 0.1811, 0.1072, 0.7406], ["S", "1a", 0.3733, 0.835, 0.2628], ["S", "1a", 0.5641, 0.6363, 0.7363]], "relaxed_in": "r²SCAN+rVV10", "before_relaxation": {"source": "a calculated one from the Open Quantum Materials Database", "space_group": "P1", "cell": {"a": 5.782, "b": 5.885, "c": 6.144, "alpha": 117.4, "beta": 117.91, "gamma": 90.08}, "sites": [["In", "1a", 0, 0, 0], ["P", "1a", 0.258, 0.7608, 0.5061], ["Se", "1a", 0.8774, 0.4364, 0.2572], ["S", "1a", 0.1793, 0.1007, 0.7404], ["S", "1a", 0.3683, 0.834, 0.2659], ["S", "1a", 0.5662, 0.6433, 0.7397]]}}, "notes_on_the_results": {"notes": ["Through its 1 Se and 3 S, In shares corners with 4 P. Through its 1 Se and 3 S, P shares corners with 4 In.", "The formation energy is relative to fcc In, black P (measured enthalpies usually start from red P or else from white P, which lies higher), trigonal Se and orthorhombic S₈.", "No moments survive from a start with parallel spins.", "The band gap is indirect, from the zone-boundary point k = (0.5, −0.5, 0) to the zone-boundary point k = (0, 0, 0.5). The least direct gap lies at the zone-boundary point k = (0.5, −0.5, 0). Here k is in the reciprocal axes of the conventional cell."]}, "run_times": {"relaxation_and_ground_state": ["The learned potential PET-MAD, first guess at the structure, which DFT may not use (6 atoms): 13 s on 4 vCPUs (AMD EPYC).", "r²SCAN+rVV10 single point (6 atoms, 4×4×4 k-mesh, spin-polarised): 21 s on 4 vCPUs (AMD EPYC).", "r²SCAN+rVV10 single point (6 atoms, 294 k-points): 12 s on 16 vCPUs (AMD EPYC).", "r²SCAN+rVV10 relaxation (6 atoms, 4×4×4 k-mesh, 9 steps): 13 s on 16 vCPUs (AMD EPYC).", "r²SCAN+rVV10 single point with band energies (6 atoms, 4×4×4 k-mesh, bands at 246 k-points): 11 s on 16 vCPUs (AMD EPYC).", "r²SCAN+rVV10 single point with band energies (6 atoms, 4×4×4 k-mesh, bands at 44 k-points): 12 s on 4 vCPUs (AMD EPYC).", "Together these used 13 vCPU-minutes."]}}